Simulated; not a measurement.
{"formula": "BaLaMg2Rh", "space_group": "P4/mmm", "property": "relaxed structure and formation energy", "method": {"name": "r²SCAN", "program": "dft", "known_error": "On alloys and other crystals with few anions or none in our tests, it missed measured formation enthalpies by 0.05 eV per atom and volumes by 1.5% on average. Its competing phases and elements may have used any of our builds. Put on one zero, their energies agreed within 0.13 meV per atom in nine of ten, but about one magnetic run in fifty ended in another state."}, "notes": ["A learned potential took the relaxation's first steps, and DFT finished it. No distortion of lower symmetry was looked for, except any that an order of spins or orbitals brings, so the crystal may be unstable against one.", "The hull is built from a list of measured and predicted phases of these elements, in the same method. Most of those were relaxed by a learned potential and then loosely by DFT, which in a few left the potential's cell as it was.", "In our tests the cohesive energies of 22 transition metals missed by 0.4 eV per atom on average, and a compound carries its elements' errors in proportion.", "The states at the Fermi level are averaged over about 0.1 eV.", "Our list of phases has no other structure of this formula, so none was compared."], "structure": {"cell": {"a": 5.383, "c": 5.258}, "sites": [["Ba", "1a", 0, 0, 0], ["La", "1c", 0.5, 0.5, 0], ["Mg", "2e", 0, 0.5, 0.5], ["Rh", "1d", 0.5, 0.5, 0.5]], "relaxed_in": "r²SCAN", "before_relaxation": {"source": "a calculated one from the Alexandria database", "space_group": "P4/mmm", "cell": {"a": 5.401, "c": 5.292}, "sites": [["Ba", "1a", 0, 0, 0], ["La", "1c", 0.5, 0.5, 0], ["Mg", "2e", 0, 0.5, 0.5], ["Rh", "1d", 0.5, 0.5, 0.5]]}}, "values": {"formation_energy_eV_per_atom": -0.36, "energy_above_hull_meV_per_atom": 41, "cohesive_energy_eV_per_atom": 3.33, "band_gap_eV": 0.0, "states_at_fermi_level_per_eV_per_atom": 0.62, "unenhanced_sommerfeld_coefficient_mJ_per_K2_per_mol_of_atoms": 1.45, "density_g_per_cm3": 4.66, "volume_Å3_per_atom": 30.47, "magnetic_order": "none", "dimensions_of_bonding": 3, "is_polar": false, "nearest_neighbours_Å": {"La–Rh": 2.63, "Mg–Rh": 2.69, "Ba–Mg": 3.76}, "neighbours": {"Ba": "8 Mg at 3.76 Å and 4 La at 3.81 Å [cuboctahedron]", "La": "2 Rh at 2.63 Å (180° apart), 8 Mg at 3.76 Å and 4 Ba at 3.81 Å", "Mg": "2 Rh at 2.69 Å (180° apart), 4 Ba at 3.76 Å and 4 La at 3.76 Å", "Rh": "2 La at 2.63 Å and 4 Mg at 2.69 Å"}, "shortest_distances_of_other_pairs_Å": {"Mg–Mg": 3.81}, "lowest_mixture_of_other_formulas": [{"formula": "LaMgRh", "space_group": "Pnma", "share_of_atoms": 0.6, "formation_energy_eV_per_atom": -0.62, "structure_is_from": "the Materials Project"}, {"formula": "BaMg2", "space_group": "P6_3/mmc", "share_of_atoms": 0.3, "formation_energy_eV_per_atom": -0.097, "structure_is_from": "the Materials Project"}, {"formula": "Ba", "share_of_atoms": 0.1}], "energy_above_that_mixture_meV_per_atom": 41}, "notes_on_the_results": {"notes": ["The formation energy is relative to bcc Ba, double hcp La, hcp Mg and fcc Rh.", "No lower state came from starting with parallel or opposed spins."]}, "run_times": {"relaxation_and_ground_state": ["The learned potential PET-MAD, first guess at the structure, which DFT may not use (5 atoms): 17 s on 4 vCPUs (AMD EPYC).", "r²SCAN single point, 12 runs: from 6 s (5 atoms, 250 k-points, light settings) to 41 s (10 atoms, 128 k-points, spin-polarised, light settings) on 4 vCPUs, summing to 3.0 min.", "r²SCAN relaxation (5 atoms, 250 k-points, 6 steps): 12 s on 4 vCPUs (AMD EPYC).", "r²SCAN single point with band energies (5 atoms, 288 k-points, bands at 153 k-points): 16 s on 4 vCPUs (AMD EPYC).", "Together these used 15 vCPU-minutes."]}}